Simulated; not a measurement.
{"formula": "YFeC", "space_group": "Imma", "property": "magnetic ground state among collinear orders", "method": {"name": "r²SCAN", "program": "dft", "known_error": "On metals of V to Ni other than oxides and halides in our tests, it told rightly whether a magnet has a net moment or is an antiferromagnet in 82 of 96, made strong magnets' net moments 14% too large on average, and gave moments to 13 of 22 that have no magnetic order. Its competing phases and elements may have used any of our builds. Put on one zero, their energies agreed within 0.13 meV per atom in nine of ten, but about one magnetic run in fifty ended in another state."}, "notes": ["The moments are spins alone, and a site's is that within a sphere whose radius is about 0.4 of its atom's shortest bond.", "r²SCAN puts the magnetic metals Cr, Fe and Co too low in energy beside many of their compounds, so one that has been made can seem unstable, most of all where that element is among its competing phases.", "Plain r²SCAN's moments in the antiferromagnetic metals that we tested were about right where the measured ones are large, but 1 to 2 μB too high where those are about 2 μB or less. Plain r²SCAN also gives moments, small or large, to many metals that have no magnetic order."], "caution": "Some of these results are doubtful; see the notes after them.", "values": {"magnetic_order": "antiferromagnetic", "kind_of_order_is_decided_in_this_method": true, "net_moment_μB_per_formula_unit": 0.0, "site_moments_μB": {"Y": [0.1, -0.1], "Fe": [1.98, -1.98]}, "list_of_orders": [{"order": "the ground state's order (spins opposed in all of the Fe–Fe pairs at 2.47 Å and all at 4.26 Å)", "energy_meV_per_magnetic_atom": -120}, {"order": "spins opposed in all of the Fe–Fe pairs at 2.47 Å and none at 4.26 Å", "energy_meV_per_magnetic_atom": -93}, {"order": "spins opposed in half of the Fe–Fe pairs at 2.47 Å and none at 4.26 Å", "energy_meV_per_magnetic_atom": -88}, {"order": "spins opposed in half of the Fe–Fe pairs at 2.47 Å and all at 4.26 Å", "energy_meV_per_magnetic_atom": -86}, {"order": "parallel spins", "energy_meV_per_magnetic_atom": 0}]}, "structure": {"cell": {"a": 3.759, "b": 5.005, "c": 10.114}, "sites": [["Y", "4e", 0, 0.25, 0.1033], ["Fe", "4e", 0, 0.25, 0.6706], ["C", "4e", 0, 0.25, 0.8589]], "relaxed_in": "r²SCAN", "starting_structure": "a calculated one from the Alexandria database"}, "ground_state": {"method": "r²SCAN", "program": "dft", "energy_above_hull_meV_per_atom": 124}, "notes_on_the_results": {"notes": ["By their coarse meshes of k-points, the list's energies can be several meV off.", "Another structure of this formula, one built by analogy with a form of YCoC, in space group P4_2/mmc, lies 92 meV per atom below the crystal.", "Spins are opposed in all of the Fe–Fe pairs at 2.47 Å. The spins form alternating (001) layers, 1.6 to 3.5 Å apart.", "This is the lowest state found from 25 collinear starts. The list's distances and energies, per Fe, are from rougher runs with fewer k-points, on one structure close to the final one. With the two compared states relaxed and with the full k-points, this state lies 108 meV per Fe below parallel spins. The list leaves out further states, from −78 up."]}}